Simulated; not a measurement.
{"formula": "PbO", "space_group": "Cmce", "property": "spin–orbit splittings at the band edges", "method": {"name": "r²SCAN with spin–orbit coupling", "program": "dft", "known_error": "In our tests on 11 semiconductors with no atom heavier than tellurium, r²SCAN's split-off energies were typically 5% under the measured ones (in Carrier and Wei, arXiv:cond-mat/0403409), while its gaps are usually too narrow, and its spin splittings have had only one test against measurement (Sakano et al., arXiv:1205.3005)."}, "notes": ["The bands, and so the gap, were made self-consistent with spin–orbit coupling, with no atom moved.", "The crystal has an inversion, which with time reversal keeps every level twofold, so no band's spins are split.", "Coordinates of k are in the reciprocal axes of the conventional cell.", "The remaining notes are on the crystal's structure and ground state.", "The gap in r²SCAN+rVV10 is typically 20 to 30% too narrow, by our tests.", "With spin–orbit coupling a gap in r²SCAN+rVV10 is usually too narrow, so it needn't be nearer the real one than the gap without."], "caution": "The crystal's structure or ground state is in some doubt; see the notes after the results.", "structure": {"cell": {"a": 4.867, "b": 5.093, "c": 12.068}, "sites": [["Pb", "8f", 0, 0.2405, 0.1352], ["O", "8f", 0, 0.1819, 0.3175]], "relaxed_in": "r²SCAN+rVV10", "starting_structure": "a calculated one from the Open Quantum Materials Database"}, "values": {"r²SCAN_gap_without_the_coupling_eV": 2.09, "r²SCAN_gap_with_the_coupling_eV": 1.97, "valence_top_at": "Γ", "conduction_bottom_at": "near k = (0.39, 0.39, 0)", "valence_spin_splitting_meV": 0, "valence_spin_splitting_coefficient_α_eV_Å": 0, "conduction_spin_splitting_meV": 0, "conduction_spin_splitting_coefficient_α_eV_Å": 0}, "measured": ["Measured on PbO (phase not stated): band gap 2.0 eV.", "Measured on PbO (α, P4/nmm): band gap 1.96 eV (direct).", "Measured on PbO (phase not stated): band gap 2.8 eV."], "ground_state": {"method": "r²SCAN+rVV10", "program": "dft", "energy_above_hull_meV_per_atom": 35, "magnetic_order": "none"}, "notes_on_the_results": {"notes": ["Without the coupling, neither edge is a threefold level that lies clear of the other bands, so no split-off energy is given.", "The remaining notes are on the crystal's structure and ground state.", "The crystal lies 35 meV per atom above another structure of this formula, a measured one (COD 9012701) in space group P4/nmm."]}, "run_times": {"this_property": ["r²SCAN single point, 2 runs (8 atoms): 6 s (64 k-points) and 9 s (256 k-points) on 4 vCPUs (AMD EPYC).", "r²SCAN single point with band energies, 3 runs (8 atoms, 64 k-points): from 6 s (bands at 17 k-points) to 11 s (bands at 95 k-points) on 4 vCPUs (AMD EPYC), summing to 24 s.", "r²SCAN+SOC single point with band energies (8 atoms, 64 k-points, with a search for the band edges over many further k-points): 6 s on 16 vCPUs (Intel Xeon).", "Together these used 4.2 vCPU-minutes."]}}